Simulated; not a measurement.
{"formula": "SrLaO2(O2)", "space_group": "Cm", "property": "surface energy and band edges", "of": {"face": "(1 1 0)", "terminations": ["Sr, with O at 0.18 Å beneath it as cut", "O, with O at 0.49 Å and La at 1.32 Å beneath it as cut"]}, "method": {"name": "r²SCAN on a slab, with HSE06 for the band edges that are marked so", "program": "dft", "known_error": "Magnets with a gap are untested, and on ten faces of other crystals ionisation energies were on average 0.8 eV too low in r²SCAN and 0.4 eV off in HSE06, and up to 1.7 and 1.1 too low."}, "notes": ["The slab was started in the crystal's magnetic order, and no other was tried at the face.", "The band edges given are the crystal's own.", "The surface stress is rough: in our test on one face of a metal, it went from 0.8 to 1.9 N/m with the mesh and the thickness.", "The moments are sizes, for each element's outermost atoms, however deep those lie. Each is within a sphere whose radius is about 0.4 of its atom's shortest bond, so a change in that bond at the face changes the value by that alone.", "The cut breaks 14.3 Sr–O (2.43 to 2.85 Å) and 7.1 La–O (2.37 to 2.86 Å) bonds per nm², for the two new faces together.", "The slab's two sides differ, so its energy and stress are their means, and any pair of numbers is in the order of the terminations.", "The slab's atoms weren't shaken in DFT, so any distortion that orders the orbitals at the face may have been missed. In our tests with a U on six faces whose ions have a choice of orbitals, shaking lowered two surface energies, by 12 and 23%.", "The slab is bare and stoichiometric. A learned potential (PET-OMat) chose its cut and starting positions, from which r²SCAN relaxed it, with its middle held. A reconstruction may have been missed.", "The remaining notes are on the crystal's structure and ground state.", "Where the moments lie on non-metals, the gap in r²SCAN can be far narrower than a hybrid functional's.", "r²SCAN can choose the wrong magnetic order, or give one to a crystal that really has none."], "caution": "Some of these results are doubtful; see the notes after them.", "values": {"mean_surface_energy_J_per_m2": 0.86, "ionisation_energy_eV": [3.11, 5.88], "electron_affinity_eV": [2.81, 5.58], "ionisation_energy_hse06_eV": [3.89, 7.3], "electron_affinity_hse06_eV": [2.14, 5.54], "work_function_eV": [2.94, 5.71], "mean_tensile_surface_stress_averaged_over_directions_N_per_m": 0.0, "outer_atoms_move_out_from_slab_middle_A": [{"Sr": -0.28}, {"O": 0.51}], "moment_within_spheres_of_topmost_atoms_μB": [{"O": 0.02}, {"O": 0.4}], "their_moment_within_spheres_in_the_crystal_μB": [{"O": 0.01}, {"O": 0.3}]}, "structure": {"cell": {"a": 6.924, "b": 4.14, "c": 7.007, "beta": 97.97}, "sites": [["Sr", "2a", 0, 0, 0], ["La", "2a", 0.3975, 0, 0.418], ["O", "2a", 0.0513, 0, 0.3739], ["O", "2a", 0.3538, 0, 0.0932], ["O", "2a", 0.6332, 0, 0.7701], ["O", "2a", 0.7708, 0, 0.654]], "relaxed_in": "r²SCAN", "starting_structure": "a calculated one from the Alexandria database", "slab": {"atoms": 36, "thickness_A": 21.3, "surface_cell": {"a": 4.03, "b": 7.01, "gamma": 96.8}}}, "ground_state": {"method": "r²SCAN", "program": "dft", "energy_above_hull_meV_per_atom": 90, "magnetic_order": "ferromagnetic", "kind_of_order_is_decided_in_this_method": false}, "notes_on_the_results": {"notes": ["Those differ slightly, which adds to the error of any difference between the runs, and can by itself fail a check.", "Relaxing moves O atoms by up to 1.5 Å, so the values are of a face that has rearranged, and may no longer end as it was cut.", "The slab has next to no gap. That may be because its faces have states of their own or charge passes between them, but also because its d or f electrons have filled other orbitals than in the crystal, so all its values are doubtful.", "HSE06 was run on a mesh that is coarse for a slab with no gap, so its band edges are less sure.", "HSE06 changes the step in potential across the face by 0.6 eV, far more than usual, so its band edges are less sure.", "Another cut of this face gives 0.9 J/m², as the mean of its two sides.", "The remaining notes are on the crystal's structure and ground state.", "The magnetic order is undecided, since the lowest states are too close to rank with confidence.", "The gap depends on the order: in r²SCAN and on the same k-points, another state, with opposed spins and no net moment, has a gap that is 0.13 eV wider."]}, "run_times": {"this_property": ["The learned potential PET-OMat, first guess at the structure, which DFT may not use (6 atoms): 9 s on 4 vCPUs (AMD EPYC).", "The learned potential PET-OMat, screening and relaxations of candidate slabs, 4 runs (at most 96 atoms): from 42 s (1 face) to 4.0 min (12 faces) on 16 vCPUs, summing to 7.1 min.", "r²SCAN single point (36 atoms, 28 k-points, spin-polarised, cell with vacuum): 6 s on one H100 GPU.", "r²SCAN single point, 4 runs (spin-polarised): from 8 s (6 atoms, 245 k-points) to 99 s (18 atoms, 49 k-points, cell with vacuum) on 4 vCPUs, summing to 3.0 min.", "r²SCAN single point, 6 runs (spin-polarised): from 30 s (6 atoms, 1,960 k-points) to 7.9 min (36 atoms, 112 k-points, cell with vacuum) on 16 vCPUs, summing to 18 min.", "r²SCAN relaxation in a fixed cell, 2 runs (spin-polarised, cell with vacuum, 7 steps): 58 s (24 atoms, 18 k-points) and 5.7 min (36 atoms, 45 k-points) on 16 vCPUs (AMD EPYC).", "r²SCAN relaxation in a fixed cell (24 atoms, 45 k-points, spin-polarised, cell with vacuum, 6 steps): 7 s on one H100 GPU.", "r²SCAN single point with band energies, 2 runs (36 atoms, 112 k-points, bands at 35 k-points, spin-polarised, cell with vacuum): 4.8 to 6.8 min each on 16 vCPUs (AMD EPYC).", "HSE06 single point with band energies (6 atoms, 75 k-points, bands at 7 k-points, spin-polarised): 22 s on 16 vCPUs (AMD EPYC).", "r²SCAN single point with band energies, 2 runs (6 atoms, bands at 1 k-point, spin-polarised): 8 s (196 k-points) and 11 s (75 k-points) on 4 vCPUs.", "HSE06 single point (24 atoms, 15 k-points, spin-polarised, cell with vacuum): 45 min on 16 vCPUs (Intel Xeon).", "r²SCAN single point, 24 runs (spin-polarised): from 17 s (24 atoms, 15 k-points, cell with vacuum) to 6.3 min (36 atoms, 112 k-points, cell with vacuum) on 16 vCPUs (AMD EPYC), summing to 50 min.", "r²SCAN single point, 2 runs (6 atoms, 280 k-points, spin-polarised): 21 to 29 s each on 4 vCPUs (AMD EPYC).", "r²SCAN relaxation in a fixed cell, 12 runs (spin-polarised, cell with vacuum): from 71 s (24 atoms, 54 k-points, 6 steps) to 4.7 min (36 atoms, 54 k-points, 7 steps) on 16 vCPUs (AMD EPYC), summing to 27 min.", "HSE06 single point, 4 runs (24 atoms, 15 k-points, spin-polarised, cell with vacuum): 2.0 to 2.7 min each on 16 vCPUs (AMD EPYC), summing to 9.2 min.", "Together these used 47 vCPU-hours and 13 s of an H100.", "These runs were for 7 cuts of its faces together."]}}